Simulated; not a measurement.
{"formula": "Zn11GaSn", "space_group": "C2/m", "property": "optical response and colour of a metal", "method": {"name": "r²SCAN", "program": "dft", "known_error": "In our tests on 21 metals, its reflectance near 633 nm missed the measured one by 4 percentage points in the median, but by 19 to 28 in copper, TiN and AuAl₂, and in an earlier test by 38 in VN."}, "notes": ["The spectrum is that of independent particles, without local fields or spin–orbit coupling. The free electrons' damping isn't calculated, but taken as 0.1 eV. The transitions between bands are smeared by 0.1 eV, and their lifetimes, which would smooth peaks and dips, are left out.", "A reflectance is a flat surface's at normal incidence, and the colour is that of its mirror reflection in daylight. They and ε are means over polarisations. The film is free-standing and has that mean ε, and the sunlight is AM1.5G. The sphere is far smaller than the wavelength, and a value for a range is a mean over photon energy.", "The lowest plasmon is taken as the first energy at which ε₁ rises through zero with an ε₂ under 2, or under 5 if that zero is sharp. The strongest peak of energy loss can lie far higher. Over 8 eV ε₁ often grazes zero, so the plasmon can be many eV wide, and another zero could have counted. Its energy hasn't been tested against measurement.", "The remaining notes are on the crystal's structure and ground state.", "r²SCAN puts grey tin, the reference for Sn, about 0.1 eV per atom too far below white tin, the metal (against the real difference in Mehl et al., arXiv:2010.07168). So a metal's formation energy can be about 0.1 eV too high for each Sn atom, as our fit to measured intermetallics also finds, with a wide scatter. That changes its energy above the hull only where elemental Sn is a competing phase."], "structure": {"cell": {"a": 5.208, "b": 12.586, "c": 6.825, "beta": 112.8}, "sites": [["Zn", "2a", 0, 0, 0], ["Zn", "4f", 0.25, 0.25, 0.5], ["Zn", "8j", 0.1096, 0.1132, 0.7225], ["Zn", "8j", 0.1909, 0.3216, 0.8538], ["Ga", "2b", 0, 0.5, 0], ["Sn", "2d", 0, 0.5, 0.5]], "relaxed_in": "r²SCAN", "starting_structure": "a calculated one from the Alexandria database"}, "values": {"unscreened_plasma_energy_of_free_electrons_eV": 6.95, "least_unscreened_plasma_energy_over_polarisations_eV": 6.45, "polarisation_of_plasmon_and_onset": "in the direction in which the crystal conducts best", "lowest_plasmon_eV": 12.85, "interband_onset_eV": null, "reflectance_percent": {"450 nm": 88, "550 nm": 87, "633 nm": 87, "650 nm": 87}, "permittivity_at_633_nm": {"ε1": -47, "ε2": 26}, "interband_ε2": {"0.5 eV": 226, "0.75 eV": 170, "1 eV": 122, "1.25 eV": 88, "1.5 eV": 53, "2 eV": 24, "3 eV": 7.2, "5 eV": 1.5}, "plasmonic_quality_−ε1/ε2_at_633_nm": 1.8, "colour_CIELAB": {"L*": 95, "a*": 0, "b*": 0, "C*": 0}, "sunlight_absorbed_by_an_opaque_piece_percent": 13, "daylight_through_a_10_nm_film_percent": 10, "width_of_hyperbolic_range_eV": 0.0, "absorption_of_a_small_sphere_in_water_um2_per_um3": {"400 to 700 nm": 3.8, "700 to 1350 nm": 1.0}, "mean_interband_ε2_from_800_to_2500_nm": 127}, "ground_state": {"method": "r²SCAN", "program": "dft", "energy_above_hull_meV_per_atom": 101, "magnetic_order": "none"}, "notes_on_the_results": {"notes": ["The free electrons' plasma energy is 6.95 eV (7.6 at 7° from a, 6.8 along b and 6.5 nearly perpendicular to the ab plane). The plasmon is given for light polarised in the direction in which the crystal conducts best. With the transitions between bands, the lowest plasmon lies at 12.85 eV, where that polarisation's ε₁ rises through zero and ε₂, with the free electrons' part, is 0.60.", "For light polarised in the direction in which the crystal conducts best, the ε₂ of the transitions between bands is already over 1 at 0.3 eV, the lowest energy that is looked at, so no onset is given. A clear window, in which it stays under 1 just above the plasmon, is looked for only where the plasmon lies under 5 eV.", "At 633 nm, depending on the polarisation, the reflectance runs from 86 to 88%, a contrast of 2 points.", "The absorption of a small sphere of it in water has no strong, clear peak between 0.5 and 5 eV, but rises to 52 μm² per μm³ by 5 eV. The sphere's plasmon needs ε₁ near −3.5 and a small ε₂."]}, "run_times": {"this_property": ["r²SCAN single point with independent-particle optics (13 atoms, 375 k-points, 145 bands, k·p interpolation between the k-points): 76 s on 16 vCPUs (AMD EPYC)."]}}